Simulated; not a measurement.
{"title": "The binding of Ge–O pairs in Cu", "host": {"structure": "face-centred cubic", "space_group": "Fm-3m (225)", "sites_in_the_supercell": 108, "its_shortest_side_Å": 10.7}, "method": "Plane-wave PAW DFT in VASP 6.6.1, at 0 K and with no zero-point energy, in one periodic supercell of the ideal crystal. The learned potential PET-MAD proposed starts, and r²SCAN relaxed them. PBEsol and RPBE are single points on those structures, scaled to each one's own volume, and might themselves prefer others. All three share r²SCAN's corrections for a denser k-mesh and for elastic images. Relaxations were at a fixed lattice, at 420 eV on a 2×2×2 shifted mesh. The pairs' began shaken, and any symmetry that they nearly ended with was then made exact. The guests' values are from final single points at 500 eV, on a 4×4×4 shifted mesh, with Gaussian smearing of 0.2 eV extrapolated to none. The denser mesh is 6×6×6 shifted, with r²SCAN's density held, so VASP warns of its stress and forces, which aren't used. The potential relaxed 33 placings of the pair, and r²SCAN 4 of those: the nearest few, and the potential's lowest. So a lower form, or a bound one further apart, can have been missed. Sites are compared without the correction for images, with a replaced atom going to the bulk. No run with a guest had spin.", "definitions": "A binding energy is the total energy of the two lone guests' cells, less that of the pair's cell and the perfect one, so it's positive where they attract. It's corrected for each cell's elastic energy with its periodic images, by point dipoles in an anisotropic continuum, from r²SCAN's stresses and stiffness in all three methods. Each guest is on the site that r²SCAN found lowest for it alone, of those listed as tried, and may shift in a pair. Only the lowest place of each sort is given, and another, such as a second kind of void, can lie within 0.03 eV. The host lacks only the atoms that the guests replace. No further vacancy, antisite or third guest takes part, and nothing precipitates, though any of those may lie far lower. Spins are collinear, with no spin–orbit coupling. A relaxation volume is that by which the free crystal would swell, and a moment is that in the atom's own sphere. A guest's neighbours are the host's atoms up to 0.35 Å beyond its nearest. A lone guest's offset of under 0.1 Å from its site may only be left from a shaken start.", "lab_check": "Pairs of a substitutional and an interstitial guest missed our mark against measurements. For O with Ti, V and Ta in Nb, r²SCAN binds too weakly by 0.19, 0.14 and 0.24 eV (27, 25 and 80%), so its mean error is 37% of their mean binding, where the mark was 30%. The signs and the order are right. Those measurements (Lauf and Altstetter, Acta Metall. 27, 1979) rest on a model of trapping in alloys of a few per cent. No other host, and no interstitial but O, was checked.", "known_errors": "The cell's size is probably the largest error. Going from 108 to 256 atoms moved r²SCAN's binding energy of the closest pair by 0.004 eV (2%) for Al–Al in Cu and 0.005 (10%) for Cu–Cu in Al, but by 0.08 (48%) for Ti–O in Al, whose greatest fell by 0.06 (60%). So one of under about 0.1 eV may be the cell's, even where the methods agree. Relaxing at the coarser settings can leave 0.02 eV, which is 20% of a weak binding of 0.1 eV. In five cases, denser meshes moved r²SCAN's by up to 0.024 eV (at most 14% of a case's largest), and the other two methods', with the shared correction, by up to 0.04 (at most 42%). In two, a higher cutoff with harder datasets moved them by up to 0.008 eV (5%). Those tests moved a lone guest's relaxation volume by up to 1.3 Å³ (20%). A harder search with the same potential, from another seed, found no lower pair in 6 of 6 cases. All these tests were in Al or Cu, but for one of the self-consistent mesh in Mo. Halving the smearing moves a binding energy by 0.005 eV on average (5% of a weak one), and by up to 0.025. No second code has repeated these values.", "host's_volume_per_atom_Å³": {"r²SCAN": 11.39, "PBEsol": 11.31, "RPBE": 12.41}, "lone_guests_in_r²SCAN": {"Ge": {"site": "in place of Cu", "neighbours_Å": "12 Cu at 2.55", "off_its_site_Å": 0.0, "Bader_charge": -0.02, "relaxation_volume_Å³": 3.5, "principal_elastic_dipoles_eV": [3.5, 3.5, 3.5]}, "O": {"site": "between the sites", "other_sites_tried_eV_above_it": {"off-centre in a vacancy of Cu": 0.25}, "neighbours_Å": "6 Cu at 1.97", "Bader_charge": -1.14, "relaxation_volume_Å³": 11.6, "principal_elastic_dipoles_eV": [11.8, 11.8, 11.8]}}, "pairs": [{"distance_Å": 1.82, "binding_energy_eV": {"r²SCAN": -0.285, "PBEsol": -0.216, "RPBE": -0.083}, "of_which_the_corrections_eV": {"for_images": 0.036, "to_the_densest_mesh": -0.009}, "r²SCAN": {"shared_neighbours": 0, "change_in_relaxation_volume_Å³": 2.2, "host's_largest_move_Å": 0.3, "Ge": {"neighbours_Å": "3 Cu at 2.35, 6 Cu at 2.61", "off_its_site_Å": 0.39, "Bader_charge": 0.5}, "O": {"neighbours_Å": "3 Cu at 1.89", "Bader_charge": -1.14}}}, {"distance_Å": 1.87, "binding_energy_eV": {"r²SCAN": -0.115, "PBEsol": -0.063, "RPBE": 0.014}, "of_which_the_corrections_eV": {"for_images": 0.022, "to_the_densest_mesh": -0.003}, "r²SCAN": {"shared_neighbours": 0, "change_in_relaxation_volume_Å³": 0.6, "host's_largest_move_Å": 0.19, "Ge": {"neighbours_Å": "4 Cu at 2.36, 4 Cu at 2.61", "off_its_site_Å": 0.43, "Bader_charge": 0.46}, "O": {"neighbours_Å": "4 Cu at 2.01, 1 Cu at 2.26", "Bader_charge": -1.2}}}, {"distance_Å": 3.23, "binding_energy_eV": {"r²SCAN": -0.012, "PBEsol": -0.011, "RPBE": 0.017}, "of_which_the_corrections_eV": {"for_images": 0.018, "to_the_densest_mesh": -0.021}, "r²SCAN": {"shared_neighbours": 3, "change_in_relaxation_volume_Å³": 0.1, "host's_largest_move_Å": 0.2, "Ge": {"neighbours_Å": "3 Cu at 2.51, 6 Cu at 2.57, 3 Cu at 2.63", "off_its_site_Å": 0.09, "Bader_charge": -0.02}, "O": {"neighbours_Å": "3 Cu at 1.96, 3 Cu at 1.98", "Bader_charge": -1.15}}}, {"distance_Å": 4.02, "binding_energy_eV": {"r²SCAN": -0.002, "PBEsol": -0.002, "RPBE": 0.006}, "of_which_the_corrections_eV": {"for_images": 0.014, "to_the_densest_mesh": -0.019}, "r²SCAN": {"shared_neighbours": 1, "change_in_relaxation_volume_Å³": -0.2, "host's_largest_move_Å": 0.19, "Ge": {"neighbours_Å": "1 Cu at 2.46, 1 Cu at 2.52, 4 Cu at 2.54, 1 Cu at 2.55, 1 Cu at 2.56, 2 Cu at 2.57, 2 Cu at 2.60", "off_its_site_Å": 0.04, "Bader_charge": 0.0}, "O": {"neighbours_Å": "1 Cu at 1.96, 5 Cu at 1.97", "Bader_charge": -1.15}}}], "greatest_binding_energy_of_these_eV": {"r²SCAN": -0.002, "PBEsol": -0.002, "RPBE": 0.017}, "the_methods'_agreement": {"r²SCAN's_lowest_form_within_0.15_Å_of_the_closest": "repels in r²SCAN and PBEsol; is within 0.02 eV of no binding in RPBE", "each_method's_lowest_form": "is within 0.02 eV of no binding in r²SCAN, PBEsol and RPBE", "methods_that_prefer_another_form_than_r²SCAN's_by_over_0.02_eV": "none"}, "atoms_near_r²SCAN's_lowest_pair_Å": "Ge 0.00 0.00 0.00; O -3.60 0.00 -1.81; Cu -3.63 0.00 0.15; Cu -3.59 1.97 -1.82; Cu -3.59 -1.97 -1.82; Cu -1.63 0.00 -1.84; Cu -5.56 0.00 -1.83; Cu -3.60 0.00 -3.78; Cu 1.78 0.00 1.78; Cu 1.78 1.81 -0.02; Cu 1.78 -1.81 -0.02; Cu -0.02 1.82 1.78; Cu -0.02 -1.82 1.78; Cu -1.80 0.00 1.80; Cu 1.79 0.00 -1.84; Cu -1.81 1.83 -0.01; Cu -1.81 -1.83 -0.01; Cu 0.01 1.83 -1.84; Cu 0.01 -1.83 -1.84; Cu -5.41 1.82 -0.01; Cu -5.41 -1.82 -0.01; Cu -5.40 1.81 -3.63; Cu -5.40 -1.81 -3.63; Cu -1.79 1.82 -3.63; Cu -1.79 -1.82 -3.63", "doubts": ["Some of these results are doubtful; see the notes after them."], "notes_on_the_results": {"doubts": ["At 3.23 Å, the correction to the densest mesh is over half the size of r²SCAN's binding energy, and a denser one could change it again. The methods share that correction, so their agreement doesn't test it."]}, "run_times": ["a reference's energy against its size, by r²SCAN in VASP (1 atoms): 138 s on 32 vCPUs (AMD EPYC).", "a reference's energy against its size, by PBEsol in VASP (1 atoms): 50 s on 32 vCPUs (AMD EPYC).", "a reference's energy against its size, by RPBE in VASP (1 atoms): 55 s on 32 vCPUs (AMD EPYC).", "a relaxation by r²SCAN at the quick settings, in VASP, 10 runs (108 to 109 atoms): 539 to 2,185 s each on 32 vCPUs (AMD EPYC, Intel Xeon).", "the strained host, for its stiffness, by r²SCAN in VASP, 6 runs (1 atoms): 391 to 592 s each on 32 vCPUs (AMD EPYC).", "tests of the perfect cell for a distortion and a moment, by r²SCAN in VASP (108 atoms): 4,659 s on 32 vCPUs (AMD EPYC).", "a single point by r²SCAN at the final settings, and on a denser mesh with its density held, in VASP, 8 runs (108 to 109 atoms): 1,331 to 6,137 s each on 32 vCPUs (AMD EPYC, Intel Xeon).", "a search with the learned potential PET-MAD, 6 runs: 43 to 136 s each on 8 vCPUs (AMD EPYC, Intel Xeon).", "a single point by PBEsol at the final settings, in VASP, 7 runs (108 to 109 atoms): 366 to 2,285 s each on 32 vCPUs (AMD EPYC, Intel Xeon).", "a single point by RPBE at the final settings, in VASP, 7 runs (108 to 109 atoms): 449 to 1,743 s each on 32 vCPUs (AMD EPYC, Intel Xeon)."]}